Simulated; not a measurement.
{"formula": "CdAl2Te3Se", "space_group": "P1", "property": "refractive index and optical absorption", "method": {"name": "r²SCAN+rVV10 by independent particles, moved to HSE06's gap, without excitons, local fields, phonons or spin–orbit coupling", "program": "dft", "known_error": "In our tests on 54 crystals with direct gaps over 1.2 eV, it missed the refractive index measured below the gap by 3% on average, while Abbe numbers were about a quarter too high, and absorption near the edge was often only half the measured."}, "notes": ["If p, d or f levels of Te form a band edge, spin–orbit coupling mixes them, which can shrink the spread between polarisations.", "The onsets share the error of HSE06's gap. In our tests on 150 semiconductors to which it gave 1 to 4 eV, HSE06 missed the measured gap by 0.3 eV on average, and was up to about 1 eV too narrow in ionic ones.", "The remaining notes are on the crystal's structure and ground state.", "The gap in r²SCAN+rVV10 is typically 20 to 30% too narrow, by our tests.", "With spin–orbit coupling a gap in r²SCAN+rVV10 is usually too narrow, so it needn't be nearer the real one than the gap without."], "caution": "Some of these results are doubtful; see the notes after them.", "structure": {"cell": {"a": 6.077, "b": 6.121, "c": 7.141, "alpha": 115.03, "beta": 113.87, "gamma": 91.07}, "sites": [["Cd", "1a", 0, 0, 0], ["Al", "1a", 0.5167, 0.5174, 0.9951], ["Al", "1a", 0.7508, 0.2777, 0.5139], ["Te", "1a", 0.139, 0.1337, 0.7232], ["Te", "1a", 0.3988, 0.8732, 0.2798], ["Te", "1a", 0.8944, 0.4279, 0.2789], ["Se", "1a", 0.6102, 0.6111, 0.736]], "relaxed_in": "r²SCAN+rVV10", "starting_structure": "a calculated one from the Open Quantum Materials Database"}, "values": {"refractive_index_at_long_wavelengths": 2.62, "electronic_permittivity": 6.85, "refractive_index_at_589_nm": 2.85, "refractive_index_at_589_nm_by_polarisation": {"at 21° from c": 2.83, "at 37° from a": 2.84, "at 48° from b": 2.88}, "birefringence_at_long_wavelengths": 0.034, "birefringence_at_589_nm": 0.057, "abbe_number": null, "onset_of_direct_absorption_at_1_per_μm_eV": 2.66, "onset_above_band_gap_eV": 0.09, "onset_of_direct_absorption_at_10_per_μm_eV": 3.36, "direct_absorption_at_589_nm_per_μm": 0, "efficiency_of_an_ideal_solar_cell_0.5_μm_thick_by_direct_absorption_percent": 9.3}, "ground_state": {"method": "r²SCAN+rVV10", "program": "dft", "energy_above_hull_meV_per_atom": 11, "magnetic_order": "none"}, "notes_on_the_results": {"notes": ["Every transition is moved up by 0.37 eV, which makes the least direct gap 2.57 eV, as in HSE06. That is also its band gap.", "The transition across r²SCAN+rVV10's least direct gap, at Γ, is allowed: its Kane energy 2|p|²/m is 2.11 eV, as a mean over polarisations. Another strong transition lies only 0.05 eV higher, and isn't counted.", "Some polarisation reaches 1 per μm at 2.61 eV, and at 2.82 eV all of them do, a spread of 0.21 eV. The first polarisation lies at 49° from b and the last at 38° from c, 83° apart.", "Up to 10 eV, the mean ε₂, smoothed by 0.1 eV, has a peak of 13 at 5.2 eV.", "The mean index rises by 0.2410 from 656 to 486 nm, for an Abbe number of 7.7, which doesn't count, since the crystal absorbs at or near those wavelengths.", "Sunlight (AM1.5G) offers 5.4 mA/cm² above the band gap of 2.57 eV, of which a film 500 nm thick on a mirror, with no reflection at its front, absorbs 4.4. With only the radiative loss of a perfect absorber with that gap, a film's efficiency would be 9.3%.", "Spin–orbit coupling, which is left out, narrows the least direct gap by 0.23 eV, and may move the onsets by as much."]}, "run_times": {"this_property": ["HSE06 single point with band energies (7 atoms, 48 k-points, bands at 7 k-points): 14 s on 16 vCPUs (AMD EPYC).", "r²SCAN+rVV10 single point with independent-particle optics (7 atoms, 100 k-points, 83 bands, k·p interpolation between the k-points): 2.1 min on 4 vCPUs (Intel Xeon).", "r²SCAN+rVV10 single point with independent-particle optics (7 atoms, 100 k-points, 1 k-point for the optics, 14 empty bands): 72 s on 4 vCPUs (Intel Xeon).", "Together these used 17 vCPU-minutes."]}}